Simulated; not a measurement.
{"layers_of": "N", "formula": "N", "series": "Only the coverage changes.", "face": "CoSi(100)", "about": "Part of a network of reactions for the thermal atomic layer deposition of CoSi on itself. The slab was cut from the crystal at rev-vdW-DF2's lattice (a = 4.419 Å), and is 7.5 Å thick, with its lowest 50% of atoms held and Co and Si outermost. In rev-vdW-DF2 it had the lowest surface energy, by only 1 to 3%, of 29 endings of 6 low-index faces that aren't polar, each in its smallest cell, at chemical potentials midway between those of the film's equilibria with its two neighbouring solids. In rev-vdW-DF2's tests of this slab with Cl, CO and an adatom, a finer k-mesh than the energies' moved an energy of adsorption by up to 0.008 eV (0.5%), a wider cell (where the site was the same) by 0.005 eV (0.3%), and more held layers by 0.01 eV (0.7%), where the percentages are of those energies' mean size. The clean slab has no moment in rev-vdW-DF2, but r²SCAN+rVV10 has a magnetic state that is 20 meV an atom lower, which isn't used.", "method": "Plane-wave PAW DFT in our DFT code. rev-vdW-DF2 made the structures and vibrations, from starts that learned potentials proposed, and r²SCAN+rVV10, optB88-vdW and RPBE are single points on those structures. optB88-vdW is close kin to rev-vdW-DF2, so their agreement shows little. RPBE has no dispersion, so it binds large fragments too weakly, to the slab and to each other. A star marks what is adsorbed. Energies are electronic, with no zero-point energy unless they say so. PET-MAD ran with D3 dispersion. The slab is Co48Si48, with its lowest 48 atoms held, in a cell of 1.17 nm² by 22.5 Å, with a dipole correction. Its k-mesh is 2×2 shifted for structures and 3×3 for energies, which are extrapolated from a Gaussian smearing of 0.2 eV. Each energy had a search for lower electronic states. rev-vdW-DF2's also tested for a magnet, and the other methods have spin only where it found one. Each layer is the lowest that was found with every copy whole and touching the slab, and with no atom of the slab over about 1.8 Å from its site. It has to repeat with the cell, so an order that doesn't fit is missed. Copies may not come within bonding distance, of about 1.25 single bonds, except by metal, Si or B atoms, or as bare P. Nothing here tests a layer against breaking up, or against a compound of the film.", "known_errors": ["Against 9 binding energies of H, O and small molecules on Ru, Rh and Ir, derived from measurements, the mean absolute error was 0.33 eV (29% of the mean size) in rev-vdW-DF2, 0.49 (43%) in r²SCAN+rVV10, 0.33 (29%) in optB88-vdW and 0.29 (25%) in RPBE. In rev-vdW-DF2, all of them were too strong. RPBE's error is mostly that of NH₃ and two alkanes, which it binds too weakly or not at all. In rev-vdW-DF2, 7 differences between them of over 0.2 eV (0.61 on average) were 25% off, and 100% had the right sign. So rev-vdW-DF2 missed our pass mark (0.2 eV and 25%, with differences under 50% off and 85% right in sign). Trends between faces are barely tested. No measured case had a halogen, a precursor or a large ligand, or was on Mo or a compound.", "Against the 7 densest layers seen in vacuum on Ru and Rh, the mean absolute error was 0.10 of a layer (17% of the mean size) in rev-vdW-DF2, 0.14 (23%) in r²SCAN+rVV10, 0.10 (17%) in optB88-vdW and 0.08 (14%) in RPBE. Ours end where one more molecule binds by under 30 kT, partly at assumed temperatures, and Cl's and Br's were 56% and 31% too dense in rev-vdW-DF2, though slow sticking may limit the measured ones. Against 2 measured falls of binding with coverage on Ru, the mean absolute error was 0.18 eV (41% of the mean size) in rev-vdW-DF2, 0.15 (34%) in r²SCAN+rVV10, 0.18 (40%) in optB88-vdW and 0.07 (16%) in RPBE. So rev-vdW-DF2 met our pass mark (20% in the layers, and 0.2 eV and 50% in the falls). No measured case was of a large ligand, or on Mo or a compound.", "For 42 random fragments and faces, a search twice as long from another seed differed by 0.010 eV a copy on average over 216 counts (4% of their mean change with coverage), and 0.24 at worst, where no atom of the slab had moved by over 0.8 Å. Where one had, it was 0.037 eV a copy on average over 69 counts (11% of their mean change with coverage), and 0.23 at worst.", "In 54 random cases with no spin in the narrower cells, VASP's r²SCAN+rVV10 gave the changes in a copy's mean energy with coverage within 0.011 eV of this program's on average (2.4% of their mean size), and 0.05 eV at worst."], "search": "At each count the learned potential PET-MAD began 64 to 96 relaxations, of ordered and random arrangements and of changes to the lowest. Another learned potential also ranked the lowest, with short anneals. DFT relaxed up to 7 of each count, and a lower one may exist.", "reaction": "½ N2(g) → N*", "how_to_read": "A further copy's energy is the mean for those added since the row before. Structures have z from the clean slab's highest atom. Only the last listed copy vibrates, with everything else still, and it needn't be a typical one.", "clean_face_in_rev-vdW-DF2": {"sides_Å": [[12.5, 0.0], [-3.12, 9.37]], "repeats_of_its_smallest_cell": 6, "work_function_eV": 4.79, "highest_atoms_Å": "Si 7.82 3.70 -2.17; Si 10.94 0.57 -2.17; Si 1.57 3.70 -2.17; Si 4.69 0.57 -2.17; Si 4.69 6.82 -2.17; Si -1.56 6.82 -2.17; Co 5.61 4.66 -2.16; Co 8.74 1.54 -2.16; Co -0.64 4.66 -2.16; Co 2.48 1.54 -2.16; Co 2.48 7.79 -2.16; Co 8.73 7.79 -2.16; Co 4.73 2.49 -0.87; Co 4.74 8.74 -0.87; Co 10.98 2.49 -0.86; Co -1.52 8.74 -0.87; Co 1.61 5.62 -0.87; Co 7.86 5.61 -0.87; Si 6.86 1.55 -0.64; Si 6.86 7.79 -0.64; Si 0.61 1.55 -0.64; Si 0.61 7.80 -0.64; Si 3.73 4.67 -0.64; Si 9.98 4.67 -0.64; Si 6.35 4.07 0.00; Si 9.47 0.95 0.00; Si 0.10 4.08 0.00; Si 3.22 0.95 0.00; Si 3.22 7.20 0.00; Si 9.47 7.20 0.00; Co 8.46 3.07 -0.07; Co 8.46 9.32 -0.07; Co 2.21 3.08 -0.07; Co 2.21 9.33 -0.07; Co 5.34 6.20 -0.07; Co -0.91 6.20 -0.07"}, "layers": [{"copies": 1, "per_nm²": 0.9, "each_further_copy_eV": {"rev-vdW-DF2": -0.05, "r²SCAN+rVV10": -0.22, "optB88-vdW": -0.09, "RPBE": 0.37, "range": "0.59 eV, 323% of their mean size (0.17 eV without RPBE)", "signs": "differ, but only by RPBE's"}, "in_rev-vdW-DF2": {"copies_by_their_bonds": {"N to 1 Co and 2 Si": 1}, "bonds_to_the_slab_Å": {"N–Co": "2.04", "N–Si": "1.72 to 1.78"}, "mean_bader_charge_e": -1.89, "work_function_eV": 4.89, "moment_of_the_cell_μB": 0.6, "largest_move_of_a_slab_atom_Å": 0.28, "the_last_copy's_wavenumbers_cm-1": "225 466 711", "structure_Å": "N 6.62 2.72 0.56"}}, {"copies": 4, "per_nm²": 3.4, "each_further_copy_eV": {"rev-vdW-DF2": 0.05, "r²SCAN+rVV10": -0.13, "optB88-vdW": 0.02, "RPBE": 0.51, "range": "0.64 eV, 361% of their mean size (0.18 eV without RPBE)", "signs": "differ"}, "in_rev-vdW-DF2": {"copies_by_their_bonds": {"N to 2 Co and 2 Si": 4}, "bonds_to_the_slab_Å": {"N–Co": "2.01 to 2.32", "N–Si": "1.72 to 1.80"}, "to_the_nearest_other_copy_Å": "4.36 to 4.43", "mean_bader_charge_e": -1.87, "work_function_eV": 5.11, "moment_of_the_cell_μB": 1.48, "largest_move_of_a_slab_atom_Å": 0.32, "the_last_copy's_wavenumbers_cm-1": "268 466 686", "structure_Å": "N 0.28 2.69 0.58; N 6.54 2.72 0.56; N 9.57 5.84 0.54; N 0.31 8.95 0.57"}}, {"copies": 6, "per_nm²": 5.1, "each_further_copy_eV": {"rev-vdW-DF2": 0.29, "r²SCAN+rVV10": 0.15, "optB88-vdW": 0.29, "RPBE": 0.81, "range": "0.66 eV, 171% of their mean size (0.14 eV without RPBE)", "signs": "agree"}, "in_rev-vdW-DF2": {"copies_by_their_bonds": {"N to 2 Co and 2 Si": 6}, "bonds_to_the_slab_Å": {"N–Co": "2.06 to 2.28", "N–Si": "1.72 to 1.80"}, "to_the_nearest_other_copy_Å": "4.42", "mean_bader_charge_e": -1.85, "work_function_eV": 5.28, "largest_move_of_a_slab_atom_Å": 0.28, "the_last_copy's_wavenumbers_cm-1": "269 466 685", "structure_Å": "N 0.23 2.70 0.59; N 6.48 2.70 0.59; N 9.60 5.82 0.59; N 0.23 8.95 0.59; N 6.48 8.95 0.59; N 3.36 5.83 0.59"}}, {"copies": 8, "per_nm²": 6.8, "in_rev-vdW-DF2": {"copies_by_their_bonds": {"N to 2 Co and 2 Si": 5, "N to 1 Co and 2 Si": 3}, "bonds_to_the_slab_Å": {"N–Co": "1.87 to 2.28", "N–Si": "1.71 to 1.82"}, "to_the_nearest_other_copy_Å": "2.85 to 3.79", "mean_bader_charge_e": -1.87, "work_function_eV": 5.52, "moment_of_the_cell_μB": 1.95, "largest_move_of_a_slab_atom_Å": 1.28, "the_last_copy_is_bonded": "N to 2 Co and 2 Si", "the_last_copy's_wavenumbers_cm-1": "362 474 666", "structure_Å": "N 9.77 5.81 0.63; N 6.43 8.88 0.53; N 3.78 3.23 0.58; N 0.93 6.81 0.58; N 6.58 2.68 0.50; N 3.78 6.27 1.08; N 0.77 9.62 1.30; N 0.06 2.60 0.52"}}, {"copies": 10, "per_nm²": 8.5, "in_rev-vdW-DF2": {"copies_by_their_bonds": {"N to 2 Co and 2 Si": 4, "N to 1 Co and 2 Si": 4, "N to 2 Co and 1 Si": 1, "N to 3 Co and 2 Si": 1}, "bonds_to_the_slab_Å": {"N–Co": "1.74 to 2.26", "N–Si": "1.67 to 1.79"}, "to_the_nearest_other_copy_Å": "2.53 to 3.60", "copies_under_a_slab_atom": 1, "mean_bader_charge_e": -1.83, "work_function_eV": 5.59, "moment_of_the_cell_μB": 1.58, "largest_move_of_a_slab_atom_Å": 1.35, "the_last_copy_is_bonded": "N to 3 Co and 2 Si", "the_last_copy's_wavenumbers_cm-1": "318 477 703", "structure_Å": "N -1.11 7.53 1.18; N 4.13 3.47 0.66; N 4.03 6.35 1.46; N 8.38 8.00 1.48; N 6.30 9.01 0.46; N 9.63 5.67 0.40; N 7.25 4.14 0.81; N 0.62 2.66 0.67; N 4.07 0.15 1.17; N 1.90 7.42 -0.13"}}, {"copies": 12, "per_nm²": 10.2, "in_rev-vdW-DF2": {"copies_by_their_bonds": {"N to 1 Co and 2 Si": 5, "N to 2 Co and 2 Si": 4, "N to 3 Co and 1 Si": 2, "N to 1 Co and 3 Si": 1}, "bonds_to_the_slab_Å": {"N–Co": "1.81 to 2.14", "N–Si": "1.67 to 1.87"}, "to_the_nearest_other_copy_Å": "2.52 to 3.50", "copies_under_a_slab_atom": 4, "mean_bader_charge_e": -1.81, "work_function_eV": 5.02, "moment_of_the_cell_μB": 2.08, "largest_move_of_a_slab_atom_Å": 1.52, "the_last_copy_is_bonded": "N to 2 Co and 2 Si", "the_last_copy's_wavenumbers_cm-1": "314 545 826", "structure_Å": "N 6.57 4.93 0.68; N 0.82 6.83 1.06; N 10.42 1.44 0.59; N 5.68 8.58 0.74; N 7.97 2.11 1.60; N 1.99 4.63 0.44; N 4.21 0.18 1.45; N 5.03 3.01 1.26; N 4.11 5.94 1.41; N 2.89 7.68 -0.31; N 9.94 5.85 0.59; N 2.52 2.12 -0.03"}}, {"copies": 13, "per_nm²": 11.1, "in_rev-vdW-DF2": {"copies_by_their_bonds": {"N to 1 Co and 2 Si": 8, "N to 3 Co and 1 Si": 2, "N to 2 Co and 2 Si": 2, "N to 3 Si": 1}, "bonds_to_the_slab_Å": {"N–Co": "1.79 to 2.22", "N–Si": "1.67 to 1.86"}, "to_the_nearest_other_copy_Å": "2.69 to 3.08", "copies_under_a_slab_atom": 2, "mean_bader_charge_e": -1.86, "work_function_eV": 5.53, "moment_of_the_cell_μB": 1.27, "largest_move_of_a_slab_atom_Å": 1.63, "the_last_copy_is_bonded": "N to 1 Co and 2 Si", "the_last_copy's_wavenumbers_cm-1": "368 468 817", "structure_Å": "N 6.33 4.72 -0.13; N 4.83 3.41 1.82; N 0.95 6.98 0.46; N 5.16 9.14 1.38; N 1.11 2.66 0.63; N 7.98 8.33 1.28; N 4.05 0.41 1.45; N 7.80 2.78 1.55; N 9.27 5.95 0.28; N -1.50 7.94 1.04; N 10.24 1.70 0.57; N -0.94 4.79 1.26; N 3.89 6.27 1.04"}}, {"copies": 14, "per_nm²": 11.9, "in_rev-vdW-DF2": {"copies_by_their_bonds": {"N to 2 Co and 2 Si": 6, "N to 1 Co and 2 Si": 5, "N to 3 Co and 1 Si": 2, "N to 1 Co and 3 Si": 1}, "bonds_to_the_slab_Å": {"N–Co": "1.80 to 2.18", "N–Si": "1.67 to 1.94"}, "to_the_nearest_other_copy_Å": "2.44 to 2.88", "copies_under_a_slab_atom": 4, "mean_bader_charge_e": -1.8, "work_function_eV": 5.27, "moment_of_the_cell_μB": 0.94, "largest_move_of_a_slab_atom_Å": 1.53, "the_last_copy_is_bonded": "N to 2 Co and 2 Si", "the_last_copy's_wavenumbers_cm-1": "304 501 830", "structure_Å": "N 10.38 1.56 0.63; N 4.99 2.95 1.30; N 5.72 8.58 0.50; N 0.93 6.79 0.65; N 9.79 5.72 0.57; N -1.33 7.91 1.12; N 4.28 0.16 1.50; N 4.11 5.89 1.38; N 7.87 1.98 1.48; N 6.55 4.86 0.57; N 2.99 7.75 -0.28; N 1.93 4.58 0.43; N 11.38 -1.14 1.23; N 2.48 2.02 -0.02"}}, {"copies": 15, "per_nm²": 12.8, "in_rev-vdW-DF2": {"copies_by_their_bonds": {"N to 1 Co and 2 Si": 7, "N to 2 Co and 2 Si": 4, "N to 3 Co and 1 Si": 2, "N to 3 Si": 1, "N to 3 Co and 2 Si": 1}, "bonds_to_the_slab_Å": {"N–Co": "1.77 to 2.30", "N–Si": "1.67 to 1.94"}, "to_the_nearest_other_copy_Å": "2.47 to 2.89", "copies_under_a_slab_atom": 3, "mean_bader_charge_e": -1.83, "work_function_eV": 5.48, "largest_move_of_a_slab_atom_Å": 1.61, "the_last_copy_is_bonded": "N to 1 Co and 2 Si", "the_last_copy's_wavenumbers_cm-1": "349 609 727", "structure_Å": "N 10.49 1.73 0.55; N 5.04 3.10 1.79; N 5.30 9.25 1.36; N 0.88 6.96 0.41; N 9.33 5.95 0.31; N -1.46 7.96 1.06; N 4.28 0.22 1.42; N 4.21 6.04 1.23; N 8.14 2.88 1.56; N 6.29 4.64 0.03; N 3.08 7.89 -0.21; N 1.94 4.75 0.66; N 8.07 8.40 1.26; N 2.30 2.21 0.88; N -0.93 4.88 1.50"}}], "denser_layers": "With 16 copies DFT's relaxations left no such layer: one of the slab's atoms left its site (2 starts). So the last row is where the search ended, and a real layer may saturate before or after it.", "lower_structures": ["In rev-vdW-DF2, with 12 in the cell, a start in which one of the slab's atoms left its site ended 1.68 eV a cell lower, so that layer is at best metastable.", "In rev-vdW-DF2, with 13 in the cell, a start in which one of the slab's atoms left its site ended 0.28 eV a cell lower, so that layer is at best metastable.", "In rev-vdW-DF2, with 14 in the cell, a start in which one of the slab's atoms left its site ended 2.64 eV a cell lower, so that layer is at best metastable.", "In rev-vdW-DF2, with 15 in the cell, a start in which one of the slab's atoms left its site ended 0.53 eV a cell lower, so that layer is at best metastable."], "whether_the_methods_agree_on_further_copies": {"margin_eV": 0.05, "on_each_member's_sign": {"agree": 1, "disagree": 2}, "on_each_pair's_order": {"agree": 3, "disagree": 0}}, "doubts": ["Some of these results are doubtful; see the notes after them."], "notes_on_the_results": {"doubts": ["The layer of 1 has a moment, but r²SCAN+rVV10 would make the whole slab a magnet. So that method ran without spin, and its energy includes rev-vdW-DF2's change with spin, of -0.01 eV.", "The layer of 4 has a moment, but r²SCAN+rVV10 would make the whole slab a magnet. So that method ran without spin, and its energy includes rev-vdW-DF2's change with spin, of -0.03 eV.", "The layer of 8 has a moment, but r²SCAN+rVV10 would make the whole slab a magnet. So that method ran without spin, and its energy includes rev-vdW-DF2's change with spin, of -0.05 eV.", "The layer of 10 has a moment, but r²SCAN+rVV10 would make the whole slab a magnet. So that method ran without spin, and its energy includes rev-vdW-DF2's change with spin, of -0.04 eV.", "The layer of 12 has a moment, but r²SCAN+rVV10 would make the whole slab a magnet. So that method ran without spin, and its energy includes rev-vdW-DF2's change with spin, of -0.20 eV.", "The layer of 13 has a moment, but r²SCAN+rVV10 would make the whole slab a magnet. So that method ran without spin, and its energy includes rev-vdW-DF2's change with spin, of -0.03 eV.", "The layer of 14 has a moment, but r²SCAN+rVV10 would make the whole slab a magnet. So that method ran without spin, and its energy includes rev-vdW-DF2's change with spin, of -0.01 eV.", "With 8, 10, 12, 13, 14, 15 in the cell, atoms of the slab move by up to 1.6 Å, which the listed structures don't show. So those energies include a lifting of atoms or a rebuilding of the face, which wasn't searched for itself. They can lie several eV a cell above the lowest, so no further copy's energy is listed between such a row and the next."]}, "run_times": ["a search for a fragment's layers with the learned potential PET-MAD (114 atoms): 4,236 s on 16 vCPUs (AMD EPYC).", "anneals by molecular dynamics, and relaxations with a learned potential, and not DFT, 10 runs (97 to 112 atoms): 98 to 126 s each on one shared H100.", "relaxations with a learned potential, and not DFT, 10 runs (97 to 112 atoms): 1 to 3 s each on one shared H100.", "rev-vdW-DF2 relaxation of a slab in our DFT code, 37 runs (96 to 112 atoms): 26 to 493 s each on 16 vCPUs (AMD EPYC).", "rev-vdW-DF2 single point on a slab in our DFT code, with a search for lower electronic states, 18 runs (96 to 111 atoms): 20 to 1,505 s each on 16 vCPUs (AMD EPYC, Intel Xeon).", "r²SCAN+rVV10 single point on a slab in our DFT code, with a search for lower electronic states, 10 runs (96 to 111 atoms): 140 to 374 s each on 16 vCPUs (AMD EPYC).", "optB88-vdW single point on a slab in our DFT code, with a search for lower electronic states, 5 runs (96 to 111 atoms): 38 to 1,795 s each on 16 vCPUs (AMD EPYC).", "RPBE single point on a slab in our DFT code, with a search for lower electronic states, 5 runs (96 to 111 atoms): 33 to 877 s each on 16 vCPUs (AMD EPYC).", "rev-vdW-DF2 force constants of an adsorbate by finite differences in our DFT code, 9 runs (97 to 111 atoms): 79 to 259 s each on 16 vCPUs (AMD EPYC).", "optB88-vdW single point on a slab in our DFT code, with a search for lower electronic states, 5 runs (104 to 110 atoms): 432 to 858 s each on 32 vCPUs (AMD EPYC, Intel Xeon).", "RPBE single point on a slab in our DFT code, with a search for lower electronic states, 5 runs (104 to 110 atoms): 440 to 833 s each on 32 vCPUs (AMD EPYC).", "rev-vdW-DF2 single point on a slab in our DFT code, with a search for lower electronic states (108 atoms): 499 s on 32 vCPUs (AMD EPYC)."]}